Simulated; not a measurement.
{"formula": "Na2Mo2O5(SeO3)2", "space_group": "C2/c", "property": "dielectric response", "method": {"name": "r²SCAN perturbation theory, at 0 K", "program": "dft"}, "notes": ["The indices and the reflectance, at normal incidence, hold well below the gap and above the vibrations, and the polarisability is by Clausius and Mossotti's relation. A single permittivity is a mean over directions, and the single index and the reflectance follow from the mean electronic permittivity. The principal indices are listed lowest first, and the birefringence is their spread.", "Tensors have x along a and y in the plane of a and b, and a Born tensor is that of the atom at its site's listed position, with a row for each direction of the field. An element's sites are numbered in the structure's order.", "The listed frequencies are harmonic, at Γ and transverse, with each degenerate set given once. Stability away from Γ wasn't calculated.", "The remaining notes are on the crystal's structure and ground state.", "The gap in r²SCAN is typically 20 to 30% too narrow, by our tests."], "caution": "Some of these results are doubtful; see the notes after them.", "structure": {"cell": {"a": 16.55, "b": 6.474, "c": 9.413, "beta": 114.66}, "sites": [["Na", "4c", 0.25, 0.25, 0], ["Na", "4e", 0, 0.7416, 0.25], ["Mo", "8f", 0.1019, 0.2189, 0.2245], ["Se", "8f", 0.1675, 0.2545, 0.6107], ["O", "4e", 0, 0.1202, 0.25], ["O", "8f", 0.0566, 0.2631, 0.0279], ["O", "8f", 0.1072, 0.4602, 0.306], ["O", "8f", 0.1222, 0.1062, 0.7077], ["O", "8f", 0.1776, 0.0969, 0.4763], ["O", "8f", 0.2263, 0.2403, 0.2363]], "relaxed_in": "r²SCAN", "starting_structure": "a calculated one from the Materials Project"}, "values": {"static_permittivity": null, "electronic_permittivity": 3.75, "ionic_permittivity": null, "refractive_index": 1.94, "principal_refractive_indices": [1.801, 1.918, 2.081], "birefringence": 0.279, "reflectance_below_the_gap": 0.102, "electronic_polarisability_Å3_per_formula_unit": 26.2, "static_permittivity_tensor": null, "electronic_permittivity_tensor": [[4.33, 0, -0.01], [0, 3.25, 0], [-0.01, 0, 3.68]], "born_charges_e": [{"site": "Na1", "mean": 1.25, "tensor": [[1.07, 0.05, -0.21], [-0.09, 1.37, 0.04], [-0.24, -0.1, 1.3]]}, {"site": "Na2", "mean": 1.37, "tensor": [[1.27, 0, -0.08], [0, 1.39, 0], [-0.13, 0, 1.43]]}, {"site": "Mo", "mean": 5.78, "tensor": [[7.76, 0.24, -0.69], [0.53, 4.56, 0.55], [0.51, 1.03, 5.01]]}, {"site": "Se", "mean": 2.96, "tensor": [[3.42, 0.6, 0.53], [0.94, 1.96, -0.01], [-0.49, 0.35, 3.51]]}, {"site": "O1", "mean": -2.82, "tensor": [[-6.59, 0, 0.79], [0, -1.13, 0], [-0.05, 0, -0.73]]}, {"site": "O2", "mean": -1.46, "tensor": [[-1.07, -0.06, 0.11], [-0.18, -0.65, 0.15], [-0.02, 0.19, -2.66]]}, {"site": "O3", "mean": -1.46, "tensor": [[-1.06, -0.03, 0.21], [-0.03, -2.12, -0.57], [0.1, -0.72, -1.21]]}, {"site": "O4", "mean": -2.07, "tensor": [[-2.06, -1.66, 0.78], [-0.76, -2.76, 0.66], [0.5, 1.15, -1.38]]}, {"site": "O5", "mean": -1.58, "tensor": [[-1.08, 0.2, 0.04], [0, -0.94, 0.12], [0.66, -0.56, -2.73]]}, {"site": "O6", "mean": -2.07, "tensor": [[-3.79, -0.02, -1.22], [-0.85, -0.87, -0.39], [-1.05, -0.02, -1.54]]}], "infrared_active_frequencies_cm-1": [24, 30, 75, 78, 99, 104, 123, 124, 131, 140, 151, 163, 173, 174, 178, 191, 195, 200, 201, 207, 217, 219, 229, 233, 251, 261, 265, 291, 321, 343, 343, 367, 371, 386, 387, 438, 462, 464, 469, 475, 581, 660, 707, 766, 787, 825, 826, 897, 911, 968, 973], "permittivity_that_each_adds": null, "other_optical_frequencies_cm-1": [49, 52, 80, 90, 98, 100, 121, 123, 137, 152, 155, 159, 173, 186, 189, 196, 198, 209, 219, 234, 235, 263, 284, 284, 307, 316, 329, 348, 372, 377, 392, 399, 435, 447, 461, 479, 483, 576, 659, 714, 722, 796, 819, 820, 902, 918, 968, 974], "highest_polar_longitudinal_frequency_cm-1": 991}, "ground_state": {"method": "r²SCAN", "program": "dft", "energy_above_hull_meV_per_atom": 0, "magnetic_order": "none"}, "notes_on_the_results": {"notes": ["The static permittivity is too unsure to count as a result. It rests on a polar vibration so soft, at 30 cm⁻¹, that a small error in the forces would change it by more than a fifth. As calculated, the static permittivity would be 15.3 along b, and from 10.5 to 50.2 in the plane of a and c, with a mean of 25.3. The lowest vibration that adds 0.1 or more is at 24 cm⁻¹ (kinetic energy 86% Na). The polar vibrations' mean frequency, weighted by what each adds and taken over inverse squares, is only roughly 38 cm⁻¹.", "The lowest optical vibration's kinetic energy is 86% Na, and the highest one's 89% O and 11% Mo.", "The lowest vibration at Γ, at 24 cm⁻¹, is too near zero to tell whether the crystal would distort.", "The structure's symmetry forbids piezoelectricity."], "on_the_method": {"known_error": "In our tests against measurements, in r²SCAN, electronic permittivities under 5, in transition metals' compounds, were typically 10% off (4 crystals)."}}, "run_times": {"this_property": ["r²SCAN DFPT Γ-point phonons, permittivity and Born charges with their ground state (34 atoms, 36 k-points, further k-points of its own for the field's response): 83 s on 16 vCPUs (AMD EPYC)."]}}